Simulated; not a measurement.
{"material": "amorphous Ge₃₃S₃₇Se₃₀", "nominal_atomic_percent": {"Ge": 33.0, "S": 37.0, "Se": 30.0}, "how_its_cells_were_made": "A learned potential (a NEP) cooled 6 melts of about 100 atoms (starting temperature 1200 K) at 0.7 K/ps, under 0.3 GPa, and another, PET-MAD, annealed them. VASP, in r²SCAN+rVV10 without spin, then relaxed each glass's atoms and volume at 0 K. The melts were cooled under a load, which was chosen to bring six trial glasses near their measured densities. So fast a quench leaves more disorder than a real glass has, and the composition may really crystallise or unmix.", "cell": "Number 5 of 6. One cell's values scatter about the glass's.", "atoms_in_the_cell": {"Ge": 33, "S": 37, "Se": 30}, "structure": {"method": "A learned potential's quench, last relaxed in r²SCAN+rVV10 by our DFT code.", "cubic_cell_side_angstrom": 14.493, "positions_angstrom": {"Ge": [[8.77, 9.74, 12.42], [3.31, 6.34, 9.77], [1.46, 12.35, 0.42], [7.76, 6.89, 9.14], [4.42, 14.35, 0.22], [5.95, 7.54, 12.28], [6.03, 14.09, 3.31], [12.54, 14.23, 4.68], [5.77, 13.85, 9.01], [5.25, 4.93, 7.87], [10.25, 8.8, 0.43], [0.37, 6.46, 11.7], [9.51, 0.77, 14.34], [12.3, 4.27, 0.87], [5.18, 1.55, 6.43], [3.68, 12.86, 7.29], [6.85, 0.34, 12.2], [0.41, 11.58, 11.54], [12.08, 11.53, 7.13], [12.41, 13.41, 1.17], [10.67, 4.95, 6.88], [13.93, 5.35, 3.15], [13.21, 8.7, 12.86], [9.23, 9.51, 8.78], [12.58, 2.57, 7.34], [2.97, 5.52, 2.49], [4.97, 7.52, 1.42], [10.53, 6.31, 2.98], [4.29, 11.34, 2.0], [13.57, 14.2, 9.27], [1.07, 3.96, 14.4], [0.83, 11.32, 8.13], [9.62, 13.74, 3.03]], "S": [[5.0, 12.21, 0.07], [9.42, 8.21, 2.44], [2.13, 10.84, 1.95], [14.33, 13.74, 11.33], [4.7, 0.8, 12.7], [7.48, 5.11, 7.8], [13.34, 0.28, 2.63], [13.8, 11.91, 0.31], [1.47, 4.61, 12.31], [5.6, 1.06, 1.67], [9.6, 1.24, 2.01], [7.11, 6.04, 11.12], [12.87, 3.42, 2.85], [14.24, 5.66, 0.79], [0.55, 13.49, 7.78], [2.16, 11.61, 12.94], [7.11, 13.26, 10.63], [2.49, 11.08, 6.64], [8.88, 2.75, 13.49], [12.61, 7.03, 3.66], [7.88, 13.8, 13.86], [9.58, 7.74, 13.04], [1.72, 10.62, 10.02], [12.5, 3.11, 13.51], [9.93, 7.42, 9.25], [13.52, 10.04, 7.95], [3.62, 13.49, 9.44], [0.89, 8.3, 12.87], [4.26, 12.79, 3.71], [13.06, 4.67, 6.88], [6.15, 1.51, 8.45], [6.24, 6.6, 14.31], [13.5, 1.92, 9.34], [10.49, 5.44, 0.85], [12.88, 10.61, 11.74], [10.98, 12.14, 2.29], [10.4, 2.62, 7.37]], "Se": [[9.56, 4.85, 4.42], [2.14, 0.07, 0.92], [10.02, 10.41, 6.71], [12.59, 8.72, 0.65], [12.51, 6.65, 11.84], [1.44, 5.39, 4.34], [5.19, 5.88, 3.17], [2.94, 3.5, 1.23], [10.23, 0.01, 5.16], [6.44, 9.81, 12.07], [7.67, 12.47, 2.86], [11.47, 13.34, 8.56], [3.7, 7.79, 11.6], [13.15, 11.98, 5.08], [6.01, 12.42, 7.14], [4.24, 7.07, 7.71], [4.58, 3.78, 5.92], [4.19, 4.14, 9.83], [5.82, 9.55, 2.34], [9.79, 10.9, 10.6], [2.63, 7.37, 1.07], [6.95, 8.96, 8.36], [14.3, 1.96, 14.13], [9.42, 10.94, 14.33], [13.85, 1.41, 5.67], [6.95, 1.02, 4.94], [3.16, 0.39, 6.09], [8.23, 2.13, 11.47], [11.52, 14.22, 13.62], [0.98, 6.52, 9.43]]}}, "density": {"method": "The volume that VASP's r²SCAN+rVV10 gave after the learned potential's quench.", "known_error": "It was about 4% under the measured density in 32 chalcogenide glasses and films.", "g_per_cm3": 3.25}, "thermal_conductivity": {"method": "Calculated by the harmonic theory of Allen and Feldman, in r²SCAN+rVV10 without spin, by our plane-wave PAW DFT code. That relaxed the cell's atoms again at its volume, to 0.003 eV/Å, and found its force constants by perturbation theory, at 300 eV and Γ. They were interpolated to 4×4×4 wavevectors, with the long-ranged forces of the Born charges. A mode's diffusivity sums its couplings to the others by the heat flux, and we gave that sum's delta function a Gaussian's standard deviation of 0.55 meV, which is four spacings of the lower half of the modes. The modes have Bose–Einstein statistics, and the structure is frozen at every temperature. Anharmonicity, the long free paths of sound waves, any electrons' heat and a film's interfaces are left out.", "known_error": "It usually reads low, and it failed its check on changes. For about 35 chalcogenide glasses and films at room temperature, it gave a median of about 0.75 of the measured value, and 0.6 to 1.15 for eight in ten. Most bulk selenides read about 0.7, as did Ge₂Sb₂Te₅, the best-measured film, while one laboratory's films and two Te-rich glasses mostly read high. It followed the changes among bulk Ge–Ga–Se glasses, but among like tellurides it did worse than assuming none. Other temperatures are unchecked, and many such glasses soften or crystallise below 600 K.", "at_300_k_w_per_m_k": 0.159, "along_x_y_and_z_at_300_k_w_per_m_k": [0.183, 0.13, 0.163], "by_temperature_w_per_m_k": {"100 K": 0.134, "150 K": 0.146, "200 K": 0.153, "250 K": 0.157, "300 K": 0.159, "400 K": 0.161, "500 K": 0.162, "600 K": 0.163}}, "dielectric_response": {"method": "Perturbation theory in r²SCAN+rVV10 by our DFT code, on one shifted k-point, with the ions' part from the harmonic modes at Γ. One soft mode can dominate that part in a cell.", "known_error": "These weren't checked against measurements, and defect levels in a quenched cell's gap can inflate them. In 99 chalcogenide cells the electronic constant was a median 6% above that of a method in VASP, and the static one 9%.", "electronic_dielectric_constant": 4.78, "static_dielectric_constant": 6.61, "mean_born_charges_e": {"Ge": 2.41, "S": -1.32, "Se": -1.03}}, "run_times": ["r²SCAN+rVV10 relaxation, perturbation theory with a field and Allen–Feldman sums in our DFT code (100 atoms): 979 s on 16 vCPUs (AMD EPYC)."]}